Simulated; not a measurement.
{"formula": "Tl2CuCrSe4", "space_group": "C2/c", "property": "relaxed structure and formation energy", "method": {"name": "r²SCAN+rVV10", "program": "our DFT code"}, "notes": ["A learned potential took the relaxation's first steps, and DFT finished it. No distortion of lower symmetry was looked for, except any that an order of spins or orbitals brings, so the crystal may be unstable against one.", "The values with spin–orbit coupling rest on a further run, with no atom moved and the spins started along c. All the others leave it out. In our tests on six compounds, our DFT code and VASP differed by 0.01 eV per atom on average in the coupling's effect on the formation energy.", "The hull is built from a list of measured and predicted phases of these elements, in the same method. Most of those were relaxed by a learned potential and then loosely by DFT, which in a few left the potential's cell as it was.", "In our tests the cohesive energies of 22 transition metals missed by 0.4 eV per atom on average, and a compound carries its elements' errors in proportion.", "Without spin–orbit coupling, which lowers free atoms of Tl, Pb, Bi and Po, the cohesive energy is too high.", "The states at the Fermi level are averaged over about 0.1 eV.", "A label such as Se1 counts that element's sites, in the structure's order.", "Our list of phases has no other structure of this formula, so none was compared.", "Without a U, r²SCAN+rVV10 can turn an insulating sulfide or selenide with moments into a metal, as r²SCAN did GaV₄S₈ in our tests, though most such metals had no gap in HSE06 either.", "r²SCAN+rVV10 can give a metal moments that are too large, or that the real one lacks, and can choose the wrong order."], "values": {"formation_energy_eV_per_atom": -0.419, "energy_above_hull_meV_per_atom": 96, "cohesive_energy_eV_per_atom": 3.34, "band_gap_eV": 0.0, "states_at_fermi_level_per_eV_per_atom": 0.27, "unenhanced_sommerfeld_coefficient_mJ_per_K2_per_mol_of_atoms": 0.64, "density_g_per_cm3": 6.82, "volume_Å3_per_atom": 25.58, "magnetic_order": "ferromagnetic", "kind_of_order_is_decided_in_this_method": true, "net_moment_μB_per_formula_unit": 1.0, "formation_energy_with_spin_orbit_eV_per_atom": -0.383, "band_gap_with_spin_orbit_eV": 0.0, "states_at_fermi_level_with_spin_orbit_per_eV_per_atom": 0.27, "dimensions_of_bonding": 3, "is_polar": false, "nearest_neighbours_Å": {"Cr–Se": 2.27, "Cu–Se": 2.4, "Tl–Se": 3.2}, "neighbours": {"Tl": "8 Se at 3.20 to 3.82 Å, 1 Cr at 3.73 Å, 1 Tl at 3.79 Å and 1 Cu at 3.83 Å", "Cu": "4 Se at 2.40 Å and 2 Cr at 2.78 and 2.80 Å [CuSe₄ tetrahedron, angles 102 to 113°]", "Cr": "4 Se (2 at 2.27 and 2 at 2.28 Å) and 2 Cu at 2.78 and 2.80 Å [CrSe₄ tetrahedron]", "Se1": "1 Cr at 2.28 Å, 1 Cu at 2.40 Å (Cr–Se–Cu 73°) and 4 Tl at 3.20 to 3.82 Å", "Se2": "1 Cr at 2.27 Å, 1 Cu at 2.40 Å (Cr–Se–Cu 74°) and 4 Tl (1 at 3.21, 1 at 3.43 and 2 at 3.47 Å)"}, "lowest_mixture_of_other_formulas": [{"formula": "TlSe", "space_group": "I4/mcm", "share_of_atoms": 0.333, "formation_energy_eV_per_atom": -0.371, "structure_is_from": "the Materials Project"}, {"formula": "CuCr2Se4", "space_group": "Fd-3m", "share_of_atoms": 0.292, "formation_energy_eV_per_atom": -0.708, "structure_is_from": "the Materials Project"}, {"formula": "TlCu2Se2", "space_group": "I4/mmm", "share_of_atoms": 0.208, "formation_energy_eV_per_atom": -0.312, "structure_is_from": "the Materials Project"}, {"formula": "TlCrSe2", "space_group": "P-3m1", "share_of_atoms": 0.167, "formation_energy_eV_per_atom": -0.72, "structure_is_by_analogy": true}], "energy_above_that_mixture_meV_per_atom": 96}, "structure": {"cell": {"a": 13.179, "b": 5.583, "c": 12.163, "beta": 113.87}, "sites": [["Tl", "8f", 0.1848, 0.1643, 0.1078], ["Cu", "4e", 0, 0.4386, 0.25], ["Cr", "4e", 0, 0.9369, 0.25], ["Se", "8f", 0.0393, 0.2936, 0.6179], ["Se", "8f", 0.1503, 0.1685, 0.3542]], "relaxed_in": "r²SCAN+rVV10", "before_relaxation": {"source": "a calculated one from the Alexandria database", "space_group": "Fddd", "origin_choice": 2, "cell": {"a": 5.637, "b": 13.811, "c": 22.558}, "sites": [["Tl", "16g", 0.125, 0.125, 0.4434], ["Cu", "8a", 0.125, 0.125, 0.125], ["Cr", "8b", 0.125, 0.125, 0.625], ["Se", "32h", 0.1022, 0.2776, 0.9338]]}}, "notes_on_the_results": {"notes": ["The crystal's relaxation began in space group Fddd with 16 atoms in the primitive cell, and didn't keep that symmetry.", "Through its 8 Se, Tl shares faces with 2 Tl, edges with 6 Tl, 2 Cu and 3 Cr, and corners with 4 Tl, 4 Cu and 2 Cr. Through its 4 Se, Cu shares edges with 4 Tl and 2 Cr, and corners with 8 Tl. Through its 4 Se, Cr shares edges with 6 Tl and 2 Cu, and corners with 4 Tl.", "The formation energy is relative to hcp Tl, fcc Cu, antiferromagnetic bcc Cr and trigonal Se."], "on_the_method": {"known_error": "On compounds with a large volume per atom in our tests, it missed measured formation enthalpies by 0.06 eV per atom and volumes by 1.7% on average. Its competing phases and elements may have used any of our builds. Put on one zero, their energies agreed within 0.13 meV per atom in nine of ten, but about one magnetic run in fifty ended in another state."}}, "run_times": {"relaxation_and_ground_state": ["The learned potential PET-OMat, first guess at the structure, which DFT may not use (16 atoms): 11 s on 4 vCPUs (AMD EPYC).", "Our DFT code, r²SCAN+rVV10 single point (16 atoms, 20 k-points, spin-polarised): 42 s on 4 vCPUs (Intel Xeon).", "Our DFT code, r²SCAN+rVV10 single point, 19 runs: from 14 s (16 atoms, 160 k-points, light settings) to 5.0 min (64 atoms, 40 k-points, spin-polarised, light settings) on 16 vCPUs (Intel Xeon), summing to 33 min.", "Our DFT code, r²SCAN+rVV10 relaxation, 7 runs (spin-polarised): from 60 s (16 atoms, 320 k-points, 2 steps) to 11 min (64 atoms, 80 k-points, 10 steps) on 16 vCPUs (Intel Xeon), summing to 30 min.", "Our DFT code, r²SCAN+rVV10 single point with band energies, 3 runs (16 atoms, 240 k-points, spin-polarised): from 90 s (bands at 15 k-points) to 2.4 min (bands at 164 k-points) on 16 vCPUs (Intel Xeon), summing to 5.6 min.", "Our DFT code, r²SCAN+rVV10 single point with density of states (16 atoms, 64 k-points, 512-point k-mesh for the density of states, spin-polarised): 49 s on 16 vCPUs (Intel Xeon).", "Our DFT code, r²SCAN+rVV10+SOC single point with density of states (16 atoms, 64 k-points, 512-point k-mesh for the density of states): 5.2 min on 16 vCPUs (Intel Xeon).", "Together these used 20 vCPU-hours."]}}